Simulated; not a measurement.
{"formula": "Zr2MoCu", "space_group": "Fm-3m", "property": "relaxed structure and formation energy", "method": {"name": "r²SCAN", "program": "dft", "known_error": "On alloys and other crystals with few anions or none in our tests, it missed measured formation enthalpies by 0.05 eV per atom and volumes by 1.5% on average. Its competing phases and elements may have used any of our builds. Put on one zero, their energies agreed within 0.13 meV per atom in nine of ten, but about one magnetic run in fifty ended in another state."}, "notes": ["A learned potential took the relaxation's first steps, and DFT finished it. No distortion of lower symmetry was looked for, except any that an order of spins or orbitals brings, so the crystal may be unstable against one.", "The hull is built from a list of measured and predicted phases of these elements, in the same method. Most of those were relaxed by a learned potential and then loosely by DFT, which in a few left the potential's cell as it was.", "In our tests the cohesive energies of 22 transition metals missed by 0.4 eV per atom on average, and a compound carries its elements' errors in proportion.", "The states at the Fermi level are averaged over about 0.1 eV.", "The formation energy is relative to ω-Zr (lower in r²SCAN than its usual form), bcc Mo and fcc Cu.", "Our list of phases has no other structure of this formula, so none was compared."], "structure": {"cell": {"a": 6.595}, "sites": [["Zr", "8c", 0.25, 0.25, 0.25], ["Mo", "4a", 0, 0, 0], ["Cu", "4b", 0.5, 0.5, 0.5]], "relaxed_in": "r²SCAN", "before_relaxation": {"source": "a calculated one from the Alexandria database", "space_group": "Fm-3m", "cell": {"a": 6.633}, "sites": [["Zr", "8c", 0.25, 0.25, 0.25], ["Mo", "4a", 0, 0, 0], ["Cu", "4b", 0.5, 0.5, 0.5]]}}, "values": {"formation_energy_eV_per_atom": -0.059, "energy_above_hull_meV_per_atom": 79, "cohesive_energy_eV_per_atom": 5.29, "band_gap_eV": 0.0, "states_at_fermi_level_per_eV_per_atom": 0.69, "unenhanced_sommerfeld_coefficient_mJ_per_K2_per_mol_of_atoms": 1.62, "density_g_per_cm3": 7.92, "volume_Å3_per_atom": 17.93, "magnetic_order": "none", "dimensions_of_bonding": 3, "is_polar": false, "nearest_neighbours_Å": {"Zr–Cu": 2.86, "Zr–Mo": 2.86}, "neighbours": {"Zr": "4 Cu at 2.86 Å, 4 Mo at 2.86 Å and 6 Zr at 3.30 Å", "Mo": "8 Zr at 2.86 Å and 6 Cu at 3.30 Å", "Cu": "8 Zr at 2.86 Å and 6 Mo at 3.30 Å"}, "lowest_mixture_of_other_formulas": [{"formula": "Zr2Cu", "space_group": "I4/mmm", "share_of_atoms": 0.462, "formation_energy_eV_per_atom": -0.128, "structure_is_from": "the Materials Project"}, {"formula": "ZrMo2", "space_group": "Fd-3m", "share_of_atoms": 0.375, "formation_energy_eV_per_atom": -0.13, "structure_is_from": "the Materials Project"}, {"formula": "Zr7Cu10", "space_group": "Cmce", "share_of_atoms": 0.164, "formation_energy_eV_per_atom": -0.183, "structure_is_from": "the Materials Project"}], "energy_above_that_mixture_meV_per_atom": 79}, "notes_on_the_results": {"notes": ["No lower state came from starting with parallel or opposed spins."]}, "run_times": {"relaxation_and_ground_state": ["The learned potential PET-MAD, first guess at the structure, which DFT may not use (4 atoms): 12 s on 4 vCPUs (AMD EPYC).", "r²SCAN single point, 13 runs: from 2 s (4 atoms, 432 k-points, light settings) to 22 s (8 atoms, 256 k-points, spin-polarised, light settings) on 4 vCPUs, summing to 93 s.", "r²SCAN relaxation, 2 runs (4 atoms, 4 steps): 3 s (8×8×8 k-mesh) and 18 s (14×14×14 k-mesh) on 4 vCPUs.", "r²SCAN single point with band energies (4 atoms, 9×9×9 k-mesh, bands at 108 k-points): 4 s on 4 vCPUs (AMD EPYC).", "Together these used 8.7 vCPU-minutes."]}}